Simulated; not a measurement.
{"formula": "Co3Pd", "space_group": "I4/mmm", "property": "electric field gradients and quadrupole couplings", "method": {"name": "r²SCAN", "program": "our DFT code", "known_error": "In our tests on 74 crystals, none a known magnet or with a U, 83 quadrupole couplings lay typically 10% from the measured ones, but small ones can be far off, and in four salts with nearly degenerate d orbitals Fe's Mössbauer splittings were mostly 1.6 to 3 times too large."}, "notes": ["The gradients are for atoms at rest. Vzz is the tensor's principal value of largest size. A coupling is the size of eQVzz/h, for the isotope's tabulated quadrupole moment Q (Stone, IAEA, INDC(NDS)-0833, 2021). A site's number counts its element's sites in the structure's order.", "The gradient at Pd is what is left of large parts that cancel. In our repeats of gradients over 0.3 × 10²¹ V/m² that passed our other checks, our DFT code's and VASP's sizes differed by over a quarter at 3 of 36 sites of Pd and 12 of 55 of Pt.", "The gradients are those of the magnetic state, whose order, uneven filling of the orbitals or slight distortion can give a site a gradient or an asymmetry that the structure's symmetry forbids. Where it makes a site's atoms differ, the largest is given. An NQR line leaves out the hyperfine field of that order, which would split it.", "The remaining notes are on the crystal's structure and ground state.", "r²SCAN puts the magnetic metals Cr, Fe and Co too low in energy beside many of their compounds, so one that has been made can seem unstable, most of all where that element is among its competing phases.", "r²SCAN can give a metal moments that are too large, or that the real one lacks, and can choose the wrong order."], "caution": "Some of these results are doubtful; see the notes after them.", "structure": {"cell": {"a": 3.657, "c": 7.195}, "sites": [["Co", "2a", 0, 0, 0], ["Co", "4d", 0, 0.5, 0.25], ["Pd", "2b", 0, 0, 0.5]], "relaxed_in": "r²SCAN", "starting_structure": "a calculated one from the Alexandria database"}, "values": {"sites": {"Co1": {"Vzz_1e21_V_per_m2": 2.1, "asymmetry": 0.0, "Vzz_axis": "along c", "isotope": "59Co", "quadrupole_coupling_size_MHz": 21.3, "highest_NQR_line_MHz": 4.57}, "Co2": {"Vzz_1e21_V_per_m2": -0.36, "asymmetry": 0.0, "Vzz_axis": "along c", "isotope": "59Co", "quadrupole_coupling_size_MHz": 3.64, "highest_NQR_line_MHz": 0.779}, "Pd": {"Vzz_1e21_V_per_m2": -0.22, "asymmetry": 0.0, "isotope": "105Pd", "quadrupole_coupling_size_MHz": 3.57, "highest_NQR_line_MHz": 1.07}}}, "ground_state": {"method": "r²SCAN", "program": "our DFT code", "energy_above_hull_meV_per_atom": 65, "magnetic_order": "ferromagnetic"}, "notes_on_the_results": {"notes": ["By Löwdin's projections, Co1's d orbitals hold 7.72 electrons, and dxy + dx²−y² − (dxz + dyz)/2 − dz² is +0.03, with z along the axis of Vzz; Co2's d orbitals hold 7.69 electrons, and dxy + dx²−y² − (dxz + dyz)/2 − dz² is 0.00, with z along the axis of Vzz. These counts move charge from anions to cations, so they compare only between sites with like neighbours, and to about 0.03 electron. A positive imbalance makes Vzz more positive, but uneven p orbitals, which aren't counted, often outweigh it.", "At Pd, a coarser mesh of k-points may change the gradient by up to a quarter, or by 0.04 × 10²¹ V/m² where it is small.", "The remaining notes are on the crystal's structure and ground state.", "Another structure of this formula, one built by analogy with a form of Co₃Pt, in space group P6_3/mmc, lies 41 meV per atom below the crystal."]}, "run_times": {"this_property": ["Our DFT code, r²SCAN single point with electric field gradients, 2 runs (4 atoms, spin-polarised): 44 s (8,192 k-points) and 1.7 min (21,296 k-points) on 16 vCPUs (AMD EPYC).", "Our DFT code, r²SCAN single point (4 atoms, 4,500 k-points, spin-polarised): 1.8 min on 4 vCPUs (AMD EPYC).", "Together these used 46 vCPU-minutes."]}}